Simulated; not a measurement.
{"formula": "LaV(PO4)2", "space_group": "C2", "property": "phonon spectrum", "method": {"name": "harmonic phonons by finite displacements in r²SCAN+U", "program": "The DFT code for the forces and phonopy 4.13 for the interpolation, with our own scripts for the force constants and sums", "known_error": "In our tests of r²SCAN on magnetic insulators, mostly with a U, the highest optical frequency at Γ, without any longitudinal shift, was typically 1% from the measured one and at worst 35% (17 crystals), and the entropy, which lacks the spins' part, up to 22% too low (4)."}, "notes": ["The force constants are from frozen waves at 8 distinct wavevectors, on a superlattice that is at least 9 Å across. One 10.5 Å across wasn't run, since it might have passed our limits on one calculation's memory, time or number of runs.", "Its magnetic state has less symmetry than its space group, as has any distortion that comes with it, which can split modes, and where it makes two kinds of one named point, the softer is listed.", "The LO–TO splitting is from Born charges and ε∞ found by perturbation theory with PBEsol+U, on the crystal as relaxed in PBEsol+U, with a U of 2.4 eV on V, so the longitudinal modes and the highest frequency are less sure than the rest.", "The optical frequencies at Γ are without the shift of the longitudinal modes.", "The sums over the modes are given whether or not the crystal survives to each temperature, and leave out anharmonicity, thermal expansion and the spins' part.", "An instability between the calculated wavevectors could be missed, as could a weak one to a uniform strain.", "The Debye temperature is that of a Debye spectrum with the same mean frequency, and can lie far from the usual one, which rests on the sound waves.", "A negative frequency is an imaginary one.", "Wavevectors q are in the reciprocal axes of the conventional cell.", "The remaining notes are on the crystal's structure and ground state.", "In our tests on oxides, the gap in r²SCAN with a U missed measured ones by 0.5 eV on average, and was about as often too wide as too narrow.", "r²SCAN+U can choose the wrong magnetic order, or give one to a crystal that really has none."], "caution": "Some of these results are doubtful; see the notes after them.", "values": {"has_imaginary_modes": false, "highest_frequency_cm-1": 1197, "optical_frequencies_at_gamma_cm-1": [85, 93, 143, 157, 174, 179, 208, 216, 231, 237, 263, 305, 319, 367, 412, 438, 444, 460, 470, 530, 538, 560, 562, 645, 665, 937, 967, 971, 977, 986, 1009, 1075, 1152], "highest_longitudinal_frequency_at_gamma_cm-1": 1188, "frequencies_at_zone_boundary_cm-1": {"q = (1, 0, 1/2)": [39, 102, 110, 125, 147, 162, 162, 186, 205, 211, 226, 229, 246, 271, 298, 300, 321, 352, 410, 412, 496, 498, 541, 553, 558, 568, 642, 692, 929, 974, 980, 981, 1005, 1040, 1088, 1172], "q = (0, 0, 1/2)": [50, 66, 76, 103, 115, 123, 140, 150, 182, 183, 235, 240, 255, 260, 312, 325, 363, 418, 438, 462, 466, 492, 535, 538, 560, 563, 662, 679, 936, 969, 970, 978, 1005, 1010, 1151, 1152], "q = (1, 0, 0)": [51, 77, 118, 124, 137, 147, 173, 174, 208, 221, 229, 233, 247, 270, 300, 300, 325, 344, 411, 440, 466, 495, 538, 550, 556, 575, 664, 679, 933, 971, 980, 980, 1018, 1025, 1085, 1184], "q = (1/2, 1/2, 0)": [62, 73, 104, 120, 141, 156, 162, 195, 215, 234, 241, 253, 267, 269, 290, 292, 320, 373, 424, 439, 482, 509, 526, 549, 568, 580, 631, 672, 951, 965, 983, 991, 1005, 1065, 1085, 1172], "q = (1/2, 1/2, 1/2)": [74, 85, 104, 128, 141, 158, 173, 190, 201, 221, 243, 253, 267, 273, 282, 292, 318, 374, 422, 441, 491, 500, 527, 546, 558, 586, 643, 668, 952, 964, 976, 999, 1028, 1043, 1080, 1169]}, "dispersion_cm-1": {"(ζ, 0, 0)": {"ζ = 0": [0, 0, 0, 85, 111, 143, 157, 174, 188, 215, 216, 231, 241, 271, 305, 343, 367, 412, 438, 460, 467, 485, 539, 545, 562, 569, 646, 665, 944, 971, 971, 977, 1009, 1010, 1152, 1170], "ζ = 1/2*": [-13, 52, 91, 103, 130, 146, 159, 172, 187, 215, 226, 233, 250, 270, 306, 312, 352, 370, 431, 435, 482, 490, 541, 549, 552, 574, 642, 685, 940, 969, 976, 981, 1013, 1019, 1103, 1190], "ζ = 1": [51, 77, 118, 124, 137, 147, 173, 174, 208, 221, 229, 233, 247, 270, 300, 300, 325, 344, 411, 440, 466, 495, 538, 550, 556, 575, 664, 679, 933, 971, 980, 980, 1018, 1025, 1085, 1184]}, "(0, ζ, 0)": {"ζ = 0": [0, 0, 0, 93, 124, 144, 157, 174, 179, 208, 216, 231, 237, 263, 319, 359, 388, 412, 439, 444, 460, 470, 530, 539, 560, 573, 645, 665, 937, 967, 976, 986, 1006, 1075, 1109, 1152], "ζ = 1/2*": [63, 86, 109, 126, 154, 157, 182, 194, 211, 219, 228, 252, 268, 268, 291, 307, 324, 364, 420, 441, 475, 508, 523, 550, 565, 585, 652, 652, 957, 960, 979, 997, 1004, 1075, 1085, 1162], "ζ = 1": [51, 77, 118, 124, 137, 147, 173, 174, 208, 221, 229, 233, 247, 270, 300, 300, 325, 344, 411, 440, 466, 495, 538, 550, 556, 575, 664, 679, 933, 971, 980, 980, 1018, 1025, 1085, 1184]}, "(0, 0, ζ)": {"ζ = 0": [0, 0, 0, 85, 93, 143, 158, 174, 198, 208, 216, 231, 251, 272, 305, 324, 367, 416, 438, 460, 467, 490, 534, 539, 560, 562, 665, 673, 938, 967, 971, 977, 1005, 1009, 1145, 1152], "ζ = 1/4*": [37, 41, 73, 83, 91, 138, 154, 165, 185, 191, 226, 242, 253, 265, 308, 324, 365, 417, 438, 460, 467, 491, 535, 538, 560, 563, 663, 676, 937, 967, 971, 977, 1005, 1010, 1148, 1153], "ζ = 1/2": [50, 66, 76, 103, 115, 123, 140, 150, 182, 183, 235, 240, 255, 260, 312, 325, 363, 418, 438, 462, 466, 492, 535, 538, 560, 563, 662, 679, 936, 969, 970, 978, 1005, 1010, 1151, 1152]}}, "density_of_states": {"bin_width_cm-1": 100, "percent_of_modes": [7, 17, 17, 9, 10, 12, 6, 0, 0, 11, 8, 3]}, "mean_frequency_cm-1": 480, "mean_frequency_by_element_cm-1": {"La": 116, "V": 304, "P": 641, "O": 507}, "debye_temperature_of_the_mean_frequency_K": 921, "widest_gap_cm-1": 236, "branch_groups": [{"branches": 22, "range_cm-1": [0, 512], "kinetic_energy_percent": {"O": 64, "La": 14, "V": 13}}, {"branches": 4, "range_cm-1": [522, 588], "kinetic_energy_percent": {"O": 71, "P": 26}}, {"branches": 2, "range_cm-1": [630, 693], "kinetic_energy_percent": {"O": 73, "P": 21}}, {"branches": 8, "range_cm-1": [929, 1197], "kinetic_energy_percent": {"O": 69, "P": 31}}], "zero_point_energy_meV_per_atom": 89.3, "vibrational_free_energy_meV_per_atom": {"50 K": 89, "100 K": 88, "200 K": 80, "298 K": 65, "600 K": -10, "1000 K": -162}, "vibrational_entropy_J_per_K_mol_atoms": {"50 K": 1.2, "100 K": 4.4, "200 K": 11.1, "298 K": 16.9, "600 K": 30.4, "1000 K": 42.0}, "isochoric_heat_capacity_J_per_K_mol_atoms": {"50 K": 2.6, "100 K": 6.8, "200 K": 12.7, "298 K": 16.4, "600 K": 21.6, "1000 K": 23.6}, "isochoric_specific_heat_at_298_K_J_per_g_K": 0.519, "mean_on_site_force_constant_N_per_m": {"La": 158, "V": 344, "P": 995, "O": 339}, "rms_displacement_along_one_axis_at_298_K_Å": null, "rms_displacement_along_one_axis_at_0_K_Å": null, "rms_displacement_by_axis_at_298_K_Å": null}, "structure": {"cell": {"a": 7.942, "b": 5.236, "c": 7.281, "beta": 93.92}, "sites": [["La", "2a", 0, 0, 0], ["V", "2b", 0, 0.9639, 0.5], ["P", "4c", 0.1313, 0.4598, 0.2787], ["O", "4c", 0.0088, 0.2313, 0.2969], ["O", "4c", 0.0345, 0.7161, 0.2805], ["O", "4c", 0.1997, 0.4249, 0.087], ["O", "4c", 0.2385, 0.9528, 0.5599]], "relaxed_in": "r²SCAN+U (U = 1 eV on V)", "starting_structure": "a calculated one from the Alexandria database"}, "ground_state": {"method": "r²SCAN+U", "program": "dft", "energy_above_hull_meV_per_atom": 22, "magnetic_order": "antiferromagnetic"}, "notes_on_the_results": {"notes": ["No mode is imaginary at the wavevectors that were calculated. Between them the interpolation dips to 26i cm⁻¹ in a few modes, which is probably its own error. Calculated directly at q = (2/5, 0, 0), where it gave 21i, the lowest mode is 41 cm⁻¹.", "The zone's boundary is listed only where a wave doubles the cell. The softest mode there has 74% of its kinetic energy on La and 22% on O, and moves the atoms mostly along b. La moves furthest.", "The displacements are unsettled and may be far off, and the sums at 50 to 200 K are less sure than the rest, since they rest on the longest waves, which the interpolation makes too soft.", "The forces are those of its calculated antiferromagnetic order at 0 K.", "The dispersion's lines are in the reciprocal axes of the conventional cell, and run from Γ up to the wave that doubles the primitive cell. A point with * is interpolated, which is least sure for the lowest branches, and can make a real mode imaginary. At ζ = 0 the longitudinal modes have their shift for that direction. On a superlattice under 10 Å across, a low mode with * can be off by half or more, as one was in our test of HfVGe. The moments make some equivalent directions unlike. Each line is only one of those, and its indices don't say which. Here the interpolation may well make the lowest modes too soft."]}, "run_times": {"this_property": ["r²SCAN+U single point, 362 runs (spin-polarised): from 33 s (24 atoms, 96 k-points) to 6.6 min (120 atoms, 18 k-points) on 16 vCPUs, summing to 12 h.", "PBEsol+U single point, 3 runs (24 atoms, spin-polarised): from 10 s (45 k-points) to 28 s (160 k-points) on 16 vCPUs (AMD EPYC), summing to 54 s.", "PBEsol+U single point, 2 runs (24 atoms, 24 k-points, spin-polarised, light settings): 22 to 24 s each on 4 vCPUs (AMD EPYC).", "PBEsol+U search for the lowest filling of the orbitals, 2 runs (24 atoms, 12 k-points, spin-polarised, light settings): 21 to 98 s each on 4 vCPUs (AMD EPYC).", "PBEsol+U relaxation (24 atoms, 45 k-points, spin-polarised, 6 steps): 22 s on 16 vCPUs (AMD EPYC).", "PBEsol+U single point with band energies, 2 runs (24 atoms, 160 k-points, spin-polarised): 63 s (bands at 46 k-points) and 68 s (bands at 146 k-points) on 16 vCPUs (AMD EPYC).", "PBEsol+U DFPT permittivity and Born charges with their ground state (24 atoms, 54 k-points, further k-points of its own for the field's response, spin-polarised): 2.2 min on 16 vCPUs (AMD EPYC).", "phonopy, phonon spectrum and thermal properties from given force constants (12 atoms): 6 s on 4 vCPUs (AMD EPYC).", "phonopy, phonon density of states from given force constants (12 atoms): 4 s on 4 vCPUs (AMD EPYC).", "phonopy, phonon dispersion from given force constants (12 atoms): 2 s on 4 vCPUs (AMD EPYC).", "Together these used 192 vCPU-hours."]}}